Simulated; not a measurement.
{"formula": "ZrNiZnIn", "space_group": "F-43m", "property": "orbital make-up of the electronic states", "method": {"name": "r²SCAN, with Löwdin's projections of the states", "program": "our DFT code", "known_error": "In our tests on 61 crystals, our DFT code and VASP agreed within 0.05 eV on a centre and 1 point on a share nine times in ten, but another choice of orbitals often changes a share by 10 to 60% of itself, and typically moves a centre by 0.1 eV, or by 0.3 for an early metal's d and 0.7 for a metal's p."}, "notes": ["Our DFT code projects the states on free atoms' orbitals, made orthogonal by Löwdin's method, and our own script averages over energy, so counts and shares are approximate.", "A shell's centre is the mean energy of the middle 80% of its filled states, over all its element's atoms, and its marks are the means around their 10% and 90% points. Its count includes its share of the bonds, so a formally empty shell has one too.", "In our tests against measurement (in arXiv:1505.05245 and arXiv:2007.11150), r²SCAN put the d states of Zn and Cd 1.6 to 3.2 eV too high.", "Energies are from the Fermi level, and states are counted down to −12 eV, or −17 for Zr 4d, Zn 3d, In 5s and In 5p. A shell may have gaps between its marks, so its centre is a mean and needn't be a level. Weight in a distant band can pull a mark far out, and the centre too.", "Densities of states are of both spins, and are converged to about 5%, except beside narrow peaks and in dips. Those at the Fermi level are averaged over about 0.1 eV, so beside a steep edge they take in its tail.", "The rest of the states lies in shells that aren't named, such as most elements' outer s, or in no orbital, as between the atoms. Most metals' empty p shells aren't projected on, so their neighbours' counts and shares take in part of that weight.", "These states are calculated without spin–orbit coupling, which would split In 5p."], "structure": {"cell": {"a": 6.406}, "sites": [["Zr", "4a", 0, 0, 0], ["Ni", "4c", 0.25, 0.25, 0.25], ["Zn", "4d", 0.75, 0.75, 0.75], ["In", "4b", 0.5, 0.5, 0.5]], "relaxed_in": "r²SCAN", "starting_structure": "a calculated one from the Alexandria database"}, "values": {"filled_shells": {"Zr 4d": {"electrons_per_atom": 3.5, "centre_eV": -2.72, "lower_mark_eV": -6.3, "upper_mark_eV": -0.9}, "Ni 3d": {"electrons_per_atom": 8.9, "centre_eV": -2.1, "lower_mark_eV": -3.1, "upper_mark_eV": -1.3}, "Zn 3d": {"electrons_per_atom": 9.9, "centre_eV": -8.27, "lower_mark_eV": -8.5, "upper_mark_eV": -8.1}, "In 5s": {"electrons_per_atom": 1.2, "centre_eV": -7.26, "lower_mark_eV": -9.2, "upper_mark_eV": -3.8}, "In 5p": {"electrons_per_atom": 2.9, "centre_eV": -3.69, "lower_mark_eV": -7.0, "upper_mark_eV": -1.3}}, "states_at_the_fermi_level_per_eV_per_atom": 0.37, "mean_states_per_eV_per_atom_in_ranges_from_the_fermi_level": {"−1.5 to 0 eV": 0.48, "−0.3 to 0 eV": 0.31, "0 to 0.3 eV": 0.48, "0 to 1.5 eV": 0.73}, "shares_at_the_fermi_level_percent": {"Zr 4d": 41, "Ni 3d": 29, "In 5p": 13, "In 5s": 1, "the rest": 15}, "states_at_the_fermi_level_per_eV_per_atom_of_its_element": {"Zr 4d": 0.61, "Ni 3d": 0.42, "Zn 3d": 0.007, "In 5s": 0.017, "In 5p": 0.19}}, "ground_state": {"method": "r²SCAN", "program": "our DFT code", "energy_above_hull_meV_per_atom": 81, "magnetic_order": "none"}, "notes_on_the_results": {"notes": ["Within 1.5 eV of the Fermi level the density of states, per eV and atom and averaged over about 0.1 eV, is highest (2.01) at +1.30 eV. It stays above half of that from +1.12 to +1.48 eV. Within 1.5 eV of the Fermi level it is lowest (0.19) at −0.75 eV."]}, "run_times": {"this_property": ["Our DFT code, r²SCAN single point with density of states (4 atoms, 10×10×10 k-mesh, 18×18×18 k-mesh for the density of states): 19 s on 4 vCPUs (AMD EPYC)."]}}